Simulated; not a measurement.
{"formula": "Zr2Te", "space_group": "Pnma", "property": "core-level shift in X-ray photoemission", "of": {"line": "Te 3d", "reference": "NiTe₂, in space group 164"}, "method": {"name": "r²SCAN without spin–orbit coupling, with a core electron lifted to the Fermi level on one atom in a supercell of 108 atoms, and the valence electrons relaxed (ΔSCF). Our own script subtracts the reference crystal's result", "program": "VASP 6.6.1", "known_error": "In our tests on 43 lines of metals it missed the measured shifts by 0.3 eV on average, and Pd's and Pt's in intermetallics were about 0.6 too high."}, "notes": ["The sites of Te are numbered as the structure lists them, and a value without a site is the mean over its atoms.", "A positive shift is a higher binding energy than the reference's. The initial-state part is from the level's depth in the ground state, and the screening part is positive where the hole is screened less well than in the reference. Satellites, vibrations and surfaces are left out.", "The level's depth is from the crystal's own cell, and the screening part from two runs of the supercell with the same settings, with the hole and without. There the hole's atom is a species of its own, and the others may have softer PAW files.", "The reference was calculated at its measured structure."], "values": {"binding_energy_from_the_fermi_level_eV": 573.73, "binding_energy_shift_eV": 1.11, "initial_state_part_eV": 0.48, "screening_part_eV": 0.63, "binding_energy_from_the_fermi_level_by_site_eV": {"Te1": 573.55, "Te2": 573.75, "Te3": 573.89}, "binding_energy_shift_by_site_eV": {"Te1": 0.93, "Te2": 1.13, "Te3": 1.27}, "initial_state_part_by_site_eV": {"Te1": 0.28, "Te2": 0.51, "Te3": 0.65}, "screening_part_by_site_eV": {"Te1": 0.65, "Te2": 0.62, "Te3": 0.62}, "counted_from": "the Fermi level", "reference_counted_from": "the Fermi level"}, "structure": {"cell": {"a": 20.027, "b": 3.863, "c": 10.722}, "sites": [["Zr", "4c", 0.0154, 0.25, 0.1089], ["Zr", "4c", 0.1043, 0.25, 0.8533], ["Zr", "4c", 0.1586, 0.25, 0.5425], ["Zr", "4c", 0.276, 0.25, 0.2487], ["Zr", "4c", 0.3545, 0.25, 0.5788], ["Zr", "4c", 0.4673, 0.25, 0.8891], ["Te", "4c", 0.1306, 0.25, 0.2808], ["Te", "4c", 0.2395, 0.25, 0.9636], ["Te", "4c", 0.4271, 0.25, 0.1617]], "relaxed_in": "r²SCAN", "starting_structure": "a calculated one from the Materials Project"}, "ground_state": {"method": "r²SCAN", "program": "our DFT code", "energy_above_hull_meV_per_atom": 1, "magnetic_order": "none"}, "run_times": {"this_property": ["VASP, r²SCAN ground state with its core levels, 2 runs: 87 s (3 atoms, 3,757 k-points) and 32 min (36 atoms, 112 k-points) on 16 vCPUs (AMD EPYC).", "VASP, r²SCAN ΔSCF core-level binding energy from a ground state and a core-hole run, 4 runs: from 10 min (54 atoms, 25 k-points) to 2.5 h (108 atoms, 12 k-points) on 16 vCPUs, summing to 4.6 h.", "Together these used 83 vCPU-hours.", "Its runs, timed or not, include those on its reference."]}}